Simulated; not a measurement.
{"material": "Fm-3m SrF₂(111) on P4₂/mnm MoO₂(001)", "what": "A dielectric film's permittivity, and the inverse capacitance of its ideal interface, calculated in r²SCAN+rVV10", "check_against_measurements": "The interface capacitance from this method failed its check against measurements, so it is only an ideal, abrupt interface's and shouldn't be taken for a real device's. On six measured capacitors it did worse than guessing, being about 60 m²/F too low for two of amorphous Al₂O₃, for which sapphire stood in, and from 7 too low to 9 too high for the others. The permittivities were far better than guessing, but also missed the bars that were set beforehand: the static one through a few crystals with soft modes, and the electronic one narrowly.", "cell": {"method": "Both lattices are from r²SCAN+rVV10 in VASP, and the electrode is strained to fit the film. This is the pair's smallest fit, whose faces needn't be those that would grow. The learned potential PET-MAD, with D3's dispersion, relaxed 32 placings and chose the endings and how the two lie. r²SCAN+rVV10 in our DFT code then relaxed the stack to 0.01 eV/Å, within any symmetry that it nearly had, and with the electrode's last 3 Å held where that potential left it. The DFT runs have no spin. It wasn't searched for unstable modes, and nothing tests whether the two would react.", "film": {"bulk_lattice_lengths_A": [5.774, 5.774, 5.774], "atoms": 105, "thickness_between_outer_atoms_A": 21.8, "plane_at_the_interface_before_relaxing": "5 F"}, "electrode": {"bulk_lattice_lengths_A": [4.912, 4.912, 2.706], "atoms": 81, "thickness_between_outer_atoms_A": 10.9, "plane_at_the_interface_before_relaxing": "3 Mo and 6 O", "strain_in_the_plane": "+1.8% and −2.0%"}, "shortest_distance_across": "2.14 Å, from the electrode's Mo to the film's F"}, "definitions": "The permittivity is along the film's normal. For a film of thickness t, 1/C per area is t/(ε ε₀) plus this one interface's inverse capacitance, and a capacitor's other interface adds its own. t counts from where the film would begin if all its atoms had the density of its middle, and each Å by which that plane is moved into the film adds 11.29/ε m²/F. A negative value only means that the film acts thinner than t. The added oxide thickness is the same quantity in Å of SiO₂. The electrode's imperfect screening is included. A small part of that, the Fermi level's rise within its bands, was worked out from its levels outside the program. Here t counts from 0.87 Å above the electrode's highest atom. Our DFT code's own output counts t from the input's dielectric_boundary, midway between the two sides, and lacks that small part, so it prints another value.", "with_relaxed_ions": {"method": "r²SCAN+rVV10, on 4×3 k-points with 0.15 eV of Gaussian smearing. A charged sheet over the film draws in 3×10¹² electrons per cm², and the values come from a straight line through the potential's change in the film. The ions relax in its field, at 0 K, with the film free along its normal and in shear but clamped in its plane. Constant forces cancel those that the first relaxation left.", "program": "Our DFT code (PAW, 500 eV)", "known_error": "The permittivity was a median of 4% from measurements at room temperature, on 39 crystals, but four of the five measured above 30 came out 18 to 110% too high. The inverse capacitance failed its check, and in trials on about 40 stacks a thicker film, a tighter relaxation or an electrode's finer k-mesh moved it by up to 0.8 m²/F, but for one that then fell into another structure.", "errors_from_the_lines_bend_and_any_leak_alone": {"permittivity": 0.01, "inverse_capacitance_m2_per_F": 0.03}, "static_permittivity": 6.4, "inverse_interface_capacitance_m2_per_F": -0.4, "added_oxide_thickness_A": -0.1}, "with_frozen_ions": {"method": "r²SCAN+rVV10, on 4×3 k-points with 0.15 eV of Gaussian smearing. A charged sheet over the film draws in 3×10¹² electrons per cm², and the values come from a straight line through the potential's change in the film. The ions are frozen.", "program": "Our DFT code (PAW, 500 eV)", "known_error": "The permittivity was 5% too high on average, against 36 measured crystals. This inverse capacitance wasn't compared with measurements. A k-mesh twice as fine moved it by up to 0.3 m²/F on ten electrodes. VASP repeated it within 0.5 on five of the six stacks that had a value in both codes.", "errors_from_the_lines_bend_and_any_leak_alone": {"permittivity": 0.0005, "inverse_capacitance_m2_per_F": 0.01}, "electronic_permittivity": 2.18, "inverse_interface_capacitance_m2_per_F": 3.7, "added_oxide_thickness_A": 1.3}, "bulk_crystal": {"method": "The dielectric response of the film's bulk crystal in r²SCAN+rVV10, along the film's normal, at 0 K and in a fixed cell", "program": "our DFT code", "known_error": "Against measurements, the electronic value was 5% too high on average (41 crystals). The static one was a median of 5% off (43), but up to 60% too high where a mode is soft, and over three times too high in rutile.", "pressure_at_this_lattice_GPa": -0.4, "static_permittivity": 6.49, "electronic_permittivity": 2.18}, "structure": {"about": "As relaxed above. The first 105 atoms are the film's.", "cell_in_the_plane_A": [[0.0, 7.072], [-10.207, -3.536]], "symbols": "F Sr F F Sr F F Sr F F Sr F F Sr F F Sr F F Sr F F Sr F F Sr F F Sr F F Sr F F Sr F F Sr F F Sr F F Sr F F Sr F F Sr F F Sr F F Sr F F Sr F F Sr F F Sr F F Sr F F Sr F F Sr F F Sr F F Sr F F Sr F F Sr F F Sr F F Sr F F Sr F F Sr F F Sr F F Sr F Mo O O Mo O O Mo O O Mo O O Mo O O Mo O O Mo O O Mo O O Mo O O Mo O O Mo O O Mo O O Mo O O Mo O O Mo O O Mo O O Mo O O Mo O O Mo O O Mo O O Mo O O Mo O O Mo O O Mo O O Mo O O Mo O O Mo O O", "positions_A": "-8.18 2.39 40.19; -8.18 0.03 39.39; -6.14 1.21 38.55; -8.18 0.03 36.92; -6.14 1.21 36.08; -8.18 2.39 35.25; -6.14 1.21 33.58; -8.18 2.39 32.75; -8.18 0.03 31.93; -8.18 2.39 30.26; -8.18 0.03 29.43; -6.14 1.21 28.60; -8.18 0.03 26.94; -6.14 1.21 26.11; -8.18 2.40 25.27; -6.15 1.22 23.61; -8.17 2.41 22.76; -8.17 0.07 21.90; -8.21 2.45 20.24; -8.24 0.16 19.36; -6.26 1.35 18.64; -4.10 2.39 40.19; -4.10 0.03 39.39; -2.06 1.21 38.55; -4.10 0.03 36.92; -2.06 1.21 36.08; -4.10 2.39 35.25; -2.06 1.21 33.58; -4.10 2.39 32.75; -4.10 0.03 31.93; -4.10 2.39 30.26; -4.10 0.03 29.43; -2.06 1.21 28.61; -4.10 0.03 26.94; -2.06 1.21 26.11; -4.11 2.39 25.28; -2.06 1.19 23.63; -4.13 2.38 22.79; -4.10 0.03 21.94; -4.21 2.42 20.27; -4.04 -0.06 19.45; -2.06 1.14 19.21; -6.14 -1.15 40.19; -6.14 3.57 39.39; -4.10 4.74 38.55; -6.14 3.57 36.92; -4.10 4.74 36.08; -6.14 -1.15 35.25; -4.10 4.74 33.58; -6.14 -1.15 32.75; -6.14 3.57 31.93; -6.14 -1.15 30.26; -6.14 3.57 29.43; -4.10 4.75 28.60; -6.14 3.57 26.94; -4.11 4.75 26.11; -6.14 -1.14 25.27; -4.12 4.75 23.61; -6.15 -1.13 22.75; -6.15 3.61 21.90; -6.11 -1.09 20.24; -6.09 3.69 19.36; -3.57 4.85 18.43; -10.22 -1.15 40.19; -10.22 3.57 39.39; -8.18 -2.33 38.55; -10.22 -3.51 36.92; -8.18 -2.33 36.08; -0.02 2.39 35.25; -8.18 -2.33 33.58; -10.22 -1.15 32.75; -0.02 0.03 31.93; -10.22 -1.15 30.26; -0.02 0.03 29.43; -8.18 -2.32 28.60; -0.01 0.03 26.94; -8.18 -2.33 26.11; -10.21 -1.15 25.28; -8.16 -2.32 23.61; -10.19 -1.16 22.79; -10.22 -3.50 21.94; -10.10 -1.12 20.28; -0.07 7.02 19.45; -8.05 -2.18 18.65; -2.06 5.92 40.19; -2.06 3.57 39.39; -10.22 1.21 38.55; -2.06 3.57 36.92; -0.02 4.74 36.08; -2.06 5.92 35.25; -0.02 4.74 33.58; -2.06 5.92 32.75; -2.06 3.57 31.93; -2.06 5.92 30.26; -2.06 3.57 29.43; -0.01 4.75 28.60; -2.06 3.56 26.94; -0.01 4.75 26.11; -2.06 5.92 25.31; 0.01 4.75 23.61; -2.06 5.92 22.84; -2.06 3.50 22.08; -2.05 5.79 20.44; -2.05 3.40 19.66; -0.50 4.84 18.44; -8.84 -2.10 6.22; -8.84 3.13 6.00; -8.84 -0.25 6.00; -8.84 1.44 7.37; -0.53 4.97 7.41; -6.94 1.44 7.41; -8.84 -2.10 8.69; -8.84 2.99 8.69; -8.84 -0.11 8.69; -8.86 1.44 9.92; -0.61 4.97 10.11; -6.95 1.44 10.07; -8.84 -2.10 11.38; -8.83 2.94 11.43; -8.83 -0.07 11.43; -8.80 1.44 12.96; -0.49 4.97 12.84; -6.86 1.44 12.82; -8.81 -2.10 14.24; -8.82 2.99 14.23; -8.81 -0.11 14.23; -8.91 1.44 15.49; -0.59 4.95 15.54; -6.98 1.43 15.61; -8.86 -2.10 16.67; -8.99 3.09 16.93; -8.88 -0.21 16.93; -5.43 1.44 6.22; -5.43 -0.41 6.00; -5.43 3.29 6.00; -5.43 4.97 7.37; -7.33 -2.10 7.41; -3.53 4.97 7.41; -5.43 1.44 8.69; -5.43 -0.55 8.69; -5.43 3.42 8.69; -5.41 4.97 9.92; -7.33 -2.10 10.07; -3.45 4.97 10.11; -5.43 1.44 11.38; -5.44 -0.59 11.43; -5.44 3.47 11.43; -5.47 4.98 12.96; -7.41 -2.10 12.82; -3.57 4.97 12.84; -5.46 1.45 14.24; -5.45 -0.55 14.23; -5.46 3.43 14.23; -5.37 4.98 15.49; -7.29 -2.11 15.61; -3.47 4.95 15.54; -5.41 1.44 16.67; -5.28 -0.44 16.93; -5.40 3.33 16.93; -2.03 4.97 6.22; -2.03 3.13 6.00; -2.03 -0.25 6.00; -2.03 1.44 7.37; -3.93 1.44 7.41; -0.13 1.44 7.41; -2.03 4.97 8.69; -2.03 2.99 8.69; -2.03 -0.11 8.69; -2.03 1.44 9.92; -3.94 1.44 10.08; -0.12 1.44 10.08; -2.03 4.97 11.59; -2.03 2.91 11.50; -2.03 -0.04 11.50; -2.03 1.43 12.95; -4.01 1.44 12.84; -0.06 1.44 12.84; -2.03 4.97 14.09; -2.03 3.00 14.18; -2.03 -0.13 14.19; -2.03 1.44 15.47; -3.93 1.46 15.49; -0.13 1.46 15.48; -2.03 4.96 16.89; -2.03 3.08 16.86; -2.03 -0.25 16.85"}, "run_times": ["structure search with the learned potential PET-MAD and D3 (186 atoms): 267 s on 16 vCPUs (Intel Xeon).", "r²SCAN+rVV10 relaxation of the stack in our DFT code (186 atoms): 933 s on 16 vCPUs (AMD EPYC).", "r²SCAN+rVV10 gating of the stack with frozen ions in our DFT code (186 atoms): 720 s on 32 vCPUs (AMD EPYC).", "r²SCAN+rVV10 gating of the stack with relaxed ions in our DFT code (186 atoms): 4,927 s on 60 vCPUs (Intel Xeon).", "r²SCAN+rVV10 dielectric response of the bulk crystal in our DFT code (3 atoms): 11 s on 16 vCPUs (AMD EPYC)."]}